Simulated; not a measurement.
{"formula": "Ni5Zn", "space_group": "C2/m", "property": "Bader charges", "method": {"name": "r²SCAN, with Bader's analysis of the density", "program": "our DFT code", "known_error": "In our tests on over 100 crystals, our DFT code's and VASP's mean charges of an element differed by 0.01 e in the median, and by about 0.3 e at most, in perchlorates, where our DFT code's match a calculation with all the electrons."}, "notes": ["A Bader charge is not an oxidation state: in a salt it's usually smaller, and in an alloy it also counts how the atoms share the space.", "Our own script averages the atoms' charges, and gives any maximum of the density on a bond between two like atoms of a non-metal or metalloid to those atoms.", "Electrons between the atoms, as in an electride, count as an atom's unless the density has a maximum there.", "The remaining notes are on the crystal's structure and ground state.", "r²SCAN can give a metal moments that are too large, or that the real one lacks, and can choose the wrong order."], "caution": "The crystal's structure or ground state is in some doubt; see the notes after the results.", "values": {"mean_charges_e": {"Ni": -0.05, "Zn": 0.27}, "mean_basin_volumes_Å3": {"Ni": 10.9, "Zn": 10.6}}, "structure": {"cell": {"a": 10.74, "b": 2.496, "c": 4.994, "beta": 103.45}, "sites": [["Ni", "2a", 0, 0, 0], ["Ni", "4i", 0.3297, 0, 0.6672], ["Ni", "4i", 0.332, 0, 0.1625], ["Zn", "2c", 0, 0, 0.5]], "relaxed_in": "r²SCAN", "starting_structure": "a calculated one from the Alexandria database"}, "ground_state": {"method": "r²SCAN", "program": "our DFT code", "energy_above_hull_meV_per_atom": 28, "magnetic_order": "ferromagnetic"}, "notes_on_the_results": {"notes": ["The remaining notes are on the crystal's structure and ground state.", "Another structure of this formula, one from Alexandria in space group Cmmm, lies 11 meV per atom below the crystal."]}, "run_times": {"this_property": ["Our DFT code, r²SCAN single point with Bader charges (6 atoms, 1,440 k-points, spin-polarised): 36 s on 16 vCPUs (AMD EPYC)."]}}